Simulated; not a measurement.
{"formula": "ZrAl8C7", "space_group": "R-3m", "property": "surface energy and work function", "of": {"face": "(1 0 -1 4)", "termination": "half a plane of Al, with C at 0.38 Å beneath it as cut"}, "method": {"name": "r²SCAN on a slab", "program": "dft", "known_error": "In our r²SCAN tests, work functions were 0.2 eV too low on average and up to 0.7 (37 faces of 16 crystals), and five elements' mean surface energies within 21% of measurement; compounds' are untested."}, "notes": ["The surface stress is rough: in our test on one face of a metal, it went from 0.8 to 1.9 N/m with the mesh and the thickness.", "The cut leaves half of one plane on each side, and a face that ends in a whole plane can have very different values.", "The slab is bare and stoichiometric. A learned potential (PET-OMat) chose its cut and starting positions, from which r²SCAN relaxed it. A reconstruction may have been missed, and no other thickness was tried."], "caution": "Some of these results are doubtful; see the notes after them.", "values": {"surface_energy_J_per_m2": 1.66, "work_function_eV": null, "tensile_surface_stress_averaged_over_directions_N_per_m": 0.6, "outer_atoms_move_out_from_slab_middle_A": {"Al": -0.24}}, "structure": {"cell": {"a": 3.343, "c": 57.824}, "sites": [["Zr", "3a", 0, 0, 0], ["Al", "6c", 0, 0, 0.1839], ["Al", "6c", 0, 0, 0.2544], ["Al", "6c", 0, 0, 0.3733], ["Al", "6c", 0, 0, 0.4438], ["C", "3b", 0, 0, 0.5], ["C", "6c", 0, 0, 0.217], ["C", "6c", 0, 0, 0.3095], ["C", "6c", 0, 0, 0.4066]], "relaxed_in": "r²SCAN", "starting_structure": "a calculated one from the Materials Cloud three-dimensional crystals database, as copied in the data set Massive Atomic Diversity", "slab": {"atoms": 64, "thickness_A": 11.4, "surface_cell": {"a": 3.34, "b": 19.66, "gamma": 90.0}}}, "ground_state": {"method": "r²SCAN", "program": "dft", "energy_above_hull_meV_per_atom": 11, "magnetic_order": "none"}, "notes_on_the_results": {"notes": ["The crystal has next to no gap, but the slab has one of 0.25 eV, and its Fermi level is taken at the middle of that. So its levels are unreliable, and aren't given as values.", "The cut breaks 12.2 Al–C (1.96 to 2.17 Å), 6.1 Zr–Al (3.01 Å), 3.0 Al–Al (2.66 Å), 3.0 Zr–C (2.37 Å) and 3.0 Zr–Zr (3.34 Å) bonds per nm², for the two new faces together.", "The remaining notes are on the crystal's structure and ground state.", "The ground state's bands, in r²SCAN, touch or overlap only slightly, and that functional can close a real gap."]}, "run_times": {"this_property": ["The learned potential PET-OMat, first guess at the structure, which DFT may not use (16 atoms): 11 s on 4 vCPUs (AMD EPYC).", "The learned potential PET-OMat, screening and relaxations of candidate slabs, 3 runs (at most 112 atoms): from 38 s (1 face) to 3.6 min (14 faces) on 16 vCPUs (AMD EPYC), summing to 4.9 min.", "r²SCAN relaxation in a fixed cell, 4 runs (cell with vacuum): from 25 s (16 atoms, 121 k-points, 6 steps) to 14 min (64 atoms, 22 k-points, 8 steps) on 16 vCPUs, summing to 26 min.", "r²SCAN single point, 7 runs: from 10 s (16 atoms, 289 k-points, cell with vacuum) to 3.9 min (64 atoms, 51 k-points, cell with vacuum) on 16 vCPUs, summing to 10 min.", "r²SCAN single point with band energies (64 atoms, 51 k-points, bands at 16 k-points, cell with vacuum): 1.9 min on 16 vCPUs (AMD EPYC).", "Together these used 12 vCPU-hours.", "These runs were for 4 cuts of its faces together."]}}